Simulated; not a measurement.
{"formula": "CuAlGeS4", "space_group": "I-4", "property": "point defect", "of": {"defect": "Ge on Al's site"}, "method": {"name": "HSE06 supercell at one k-point, with the atoms held where r²SCAN left them after a search in PBEsol, and corrected for its size", "program": "VASP 6.6.1, with our DFT code for the band gap and the permittivities, and pydefect 0.10.1 for the correction"}, "notes": ["Charges from +1 to −1 were calculated, in a supercell of 56 atoms whose images lie 10.7 Å apart. There, at one mean-value k-point, away from Γ, VASP relaxed ten defect structures with PBEsol, and then, with r²SCAN, the best at each charge that the defect held. A relaxation stops, often at its first step in the second functional, once it is predicted to gain under 4 meV more in the first or 8 meV in the second, and that gain is counted. One that runs out of steps may have up to 50 meV left. The size correction (after Kumagai and Oba) uses a static permittivity of 7.8 to 9.2 by axis.", "Only the nearest neighbours are listed, so longer bonds may be left out.", "The remaining notes are on the crystal's structure and ground state.", "r²SCAN puts Cu's and Ag's filled d levels too high, so such a compound's gap is typically 0.6 to 1.1 eV too narrow, and can close."], "caution": "Some of these results are doubtful; see the notes after them.", "values": {"host_band_gap_eV": 2.97, "stable_charges": [1, 0, -1], "transition_levels": [{"charges": "+1/0", "above_valence_band_eV": 2.06, "below_conduction_band_eV": 0.91}, {"charges": "0/-1", "above_valence_band_eV": 2.13, "below_conduction_band_eV": 0.84}]}, "structure": {"cell": {"a": 5.338, "c": 10.031}, "sites": [["Cu", "2a", 0, 0, 0], ["Al", "2b", 0, 0, 0.5], ["Ge", "2c", 0, 0.5, 0.25], ["S", "8g", 0.2452, 0.2498, 0.3719]], "relaxed_in": "r²SCAN", "starting_structure": "a calculated one, made by putting other elements into a structure from the Materials Project or the Crystallography Open Database and relaxing it with the learned potential PET-OMat"}, "ground_state": {"method": "r²SCAN", "program": "our DFT code", "energy_above_hull_meV_per_atom": 0, "magnetic_order": "none"}, "notes_on_the_results": {"notes": ["VASP then ran HSE06 on three of the defect's structures and on the perfect cell, with the atoms held. Those are the states that were stable in r²SCAN or might become so, and the hybrid hasn't tested any other charge. The valence-band top is the perfect cell's highest level, moved by r²SCAN's step from its k-point to the true top, and the gap of 3.0 eV is HSE06's by our DFT code.", "As the Fermi level rises through the gap, the defect's charge goes from +1 to 0, then −1. (+1/0) lies 2.06 eV above the valence-band top and 0.91 eV below the conduction-band bottom. (0/−1) lies 2.13 eV above the valence-band top and 0.84 eV below the conduction-band bottom.", "Counting from the valence-band top, the study from r²SCAN's energies, in the same gap, has (+1/0) at 1.99 eV; (0/−1) at 2.17 eV.", "At a charge of +1, it has 4 S at 2.27 Å, where Al had 4 S at 2.27 Å. At a charge of 0, with one unpaired electron and 84% of the atoms' spin on one Ge and four S, it has 4 S at 2.42 Å, where Al had 4 S at 2.27 Å. At a charge of −1, it has 4 S at 2.49 to 2.61 Å, where Al had 4 S at 2.27 Å, and lies 0.4 Å off the site.", "The charge 0 is stable by only 0.03 eV, which is within this method's error, so it may not be stable at all. HSE06 often makes so wide a gap too narrow, by a few tenths of an eV or, in the widest, by over 2 eV, so levels may lie further from one edge or both than is given, and one just inside the true gap may be missed."], "on_the_method": {"known_error": "This sort of defect wasn't checked systematically, but donors' levels deeper than 0.1 eV were 0.3 eV from measured ones on average, and anion vacancies' 0.5 eV."}}, "run_times": {"this_property": ["Our DFT code, r²SCAN single point (7 atoms, 75 k-points): 5 s on 4 vCPUs (AMD EPYC).", "Our DFT code, HSE06 single point with band energies (7 atoms, 75 k-points, bands at 5 k-points): 46 s on 16 vCPUs (AMD EPYC).", "Our DFT code, r²SCAN single point with band energies (7 atoms, 128 k-points, bands at 4 k-points): 8 s on 4 vCPUs (Intel Xeon).", "Our DFT code, r²SCAN DFPT Γ-point phonons, permittivity and Born charges with their ground state (7 atoms, 5×5×5 k-mesh, further k-points of its own for the field's response): 20 s on 16 vCPUs (AMD EPYC).", "pydefect, finite-size charge corrections, 11 runs: 2 to 3 s each on 4 vCPUs (AMD EPYC), summing to 24 s.", "Its runs, timed or not, include those on the perfect crystal, and the semilocal search for the defect's structures."]}}